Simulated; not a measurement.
{"formula": "CsCd4As3", "space_group": "P4/mmm", "property": "large polarons", "method": {"name": "r²SCAN+rVV10, by Fröhlich's model and Feynman's solution of it, from the band masses, the Born charges and the vibrations at Γ, with the response to a field in r²SCAN", "program": "dft", "known_error": "In our tests on six simple semiconductors and halides, the electrons' coupling lay within 20% of the value that follows from measurements in five (listed by Devreese, arXiv:cond-mat/0004497) and was half of it in CuCl (whose measured phonon we took from memory), and holes, edges of d or f bands and compounds of Pb, Bi or Po weren't tested."}, "notes": ["Spin–orbit coupling is left out. Where an edge is made of the levels of As, other than s levels, it can change that carrier's mass severalfold, and the other values change with the mass.", "Masses are in electron masses, at the polar phonons' energy from each band edge, and α is the Fröhlich coupling. The model leaves out short-range forces, which can trap a carrier whatever its α."], "caution": "Some of these results are doubtful; see the notes after them.", "structure": {"cell": {"a": 4.498, "c": 10.788}, "sites": [["Cs", "1a", 0, 0, 0], ["Cd", "4i", 0, 0.5, 0.3365], ["As", "1b", 0, 0, 0.5], ["As", "2h", 0.5, 0.5, 0.1981]], "relaxed_in": "r²SCAN+rVV10", "starting_structure": "a measured one from the Crystallography Open Database"}, "values": {"electron_frohlich_coupling": 0.403, "electron_polaron_binding_meV": 7.3, "electron_polaron_mass_m_e": 0.085, "hole_frohlich_coupling": 0.785, "hole_polaron_binding_meV": 15, "hole_polaron_mass_m_e": 0.36, "mean_longitudinal_polar_phonon_meV": 18}, "ground_state": {"method": "r²SCAN+rVV10", "program": "dft", "energy_above_hull_meV_per_atom": 0, "magnetic_order": "none"}, "notes_on_the_results": {"notes": ["ε∞ is 10.79 and ε₀ is 22.4, and 1/ε∞ − 1/ε₀, as a mean over directions, is 0.0474. The longitudinal polar modes that screen most lie between 9 and 24 meV.", "Electrons, at Γ: the conductivity mass is 0.079, and α uses ⟨√m⟩² = 0.094. Summed over the polar modes, α is 0.40, and with a mean phonon of 18 meV the length √(ħ/2mω) is 47.3 Å. The polaron is bound by 7.3 meV, and its mass is 0.085.", "Holes, at Γ: the conductivity mass is 0.30, and α uses ⟨√m⟩² = 0.37. Summed over the polar modes, α is 0.78, and with a mean phonon of 19 meV the length √(ħ/2mω) is 23.5 Å. The polaron is bound by 14.7 meV, and its mass is 0.36. With the band's anisotropy, the coupling adds to the polaron's mass, to first order, as α = 1.13 would in a round band. By direction and band, the masses run from about 0.065 to 0.87 or more, so one mass stands for them only roughly.", "Each band within 0.12 eV of an edge is calculated out to 0.4 Å⁻¹ from it, and interpolated smoothly between the calculated directions. The conductivity mass is from the carriers' mean squared speed in those bands, by Boltzmann's weights. Their kT is set to two fifths of the phonons' energy, so that a parabolic band's current would be carried at that energy.", "For the coupling and the range of masses, a band is taken as a parabola in each direction, which understates α and the polaron's mass where it flattens further out. Where it doesn't reach the phonons' energy, the parabola is fitted where it comes nearest to that, and is rough. In the coupling, a split-off band counts by its Boltzmann factor at 300 K, or is left out if it's over 0.04 eV away and flat in some direction. A polaron's mass is the conductivity mass times the factor that Feynman's whole solution gives for the ellipsoid that best fits its band.", "With so narrow a calculated gap, ε∞ and a light band's mass can be far off, and the polarons' values with them.", "The remaining notes are on the crystal's structure and ground state.", "An estimate puts this formula's other structure higher. It rests on a stored DFT result in the DFT code's r²SCAN, shifted by a fit to the scale of the DFT code's r²SCAN+rVV10. Only the shift depends on a structure that a learned potential relaxed.", "At its size, the gap in r²SCAN+rVV10 is typically 20 to 40% too narrow, by our tests, and can be under half the real one."]}, "run_times": {"this_property": ["r²SCAN+rVV10 finite-difference Γ-point phonons with their ground state (8 atoms, 196 k-points): 44 s on 16 vCPUs (AMD EPYC).", "r²SCAN DFPT permittivity and Born charges with their ground state (8 atoms, 196 k-points, 768-point k-mesh for the density and further k-points of its own for the field's response): 40 s on 16 vCPUs (AMD EPYC).", "r²SCAN+rVV10 single point with band energies (8 atoms, 100 k-points, bands at 49 k-points): 16 s on 4 vCPUs (AMD EPYC).", "Together these used 23 vCPU-minutes."]}}